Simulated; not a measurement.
{"formula": "Mg2InPN4", "space_group": "Pmn2_1", "property": "point defect", "of": {"defect": "interstitial N"}, "method": {"name": "r²SCAN supercell at one k-point, searched from several starting structures in PBEsol, relaxed in VASP, given its energies by single points in our DFT code, corrected for its size, and set against HSE06's band edges", "program": "VASP 6.6.1 for the supercells' structures, with our DFT code for their energies, our DFT code for the band edges and the permittivity, and pydefect 0.10.1 for the correction", "known_error": "This sort of defect wasn't checked systematically, but donors' levels deeper than 0.1 eV were 0.4 eV from measured ones on average, and anion vacancies' 0.6 eV; formation energies were 0.5 eV off for Schottky and Frenkel pairs, nearly all in halides, and a like calculation of neutral oxygen vacancies was 0.8 eV off. All those tests but the oxygen vacancies' had VASP's energies for the supercells, and not our DFT code's. The cells weren't relaxed again in our DFT code, which would usually change the energies only slightly. A capture's relaxation and emission peak are more sensitive to that."}, "notes": ["Charges from +3 to −3 were calculated, in a supercell of 64 atoms whose images lie 10.0 Å apart. There, at one mean-value k-point, away from Γ, VASP relaxed 24 defect structures with PBEsol, and then, with r²SCAN, the best at each charge that the defect held. A relaxation stops, often at its first step in the second functional, once it is predicted to gain under 4 meV more in the first or 8 meV in the second, and that gain is counted. One that runs out of steps may have up to 50 meV left. The size correction (after Kumagai and Oba) uses a static permittivity of 7.8 to 9.9 by axis.", "By these energies the crystal can't form from N₂ at 1000 K and 1 bar (−1.03 eV for N), so, of the growths that its competing phases allow, the one that needs the least of that gas is taken, whether or not it is the best. These energies put the crystal 8 meV per atom above its competing phases of other formulas, which is within the functional's error, so it is taken as level with them, which narrows the chemical potentials' range or fixes them. From its element at 0 K, whatever else that would form, it costs 0.20 eV less.", "The remaining notes are on the crystal's structure and ground state.", "The gap in r²SCAN is typically 20 to 30% too narrow, by our tests."], "caution": "Some of these results are doubtful; see the notes after them.", "structure": {"cell": {"a": 6.433, "b": 5.662, "c": 5.23}, "sites": [["Mg", "4b", 0.2472, 0.169, 0], ["In", "2a", 0, 0.3522, 0.4981], ["P", "2a", 0, 0.676, 0.9925], ["N", "2a", 0, 0.3938, 0.0828], ["N", "2a", 0, 0.6898, 0.6775], ["N", "4b", 0.2078, 0.8188, 0.1046]], "relaxed_in": "r²SCAN", "starting_structure": "a calculated one from the Alexandria database"}, "values": {"host_band_gap_eV": 3.22, "stable_charges": [2, 1, 0, -1], "transition_levels": [{"charges": "+2/+1", "above_valence_band_eV": 0.59, "below_conduction_band_eV": 2.63}, {"charges": "+1/0", "above_valence_band_eV": 1.14, "below_conduction_band_eV": 2.08}, {"charges": "0/-1", "above_valence_band_eV": 2.46, "below_conduction_band_eV": 0.75}], "formation_energy_with_fermi_level_at_valence_band_top_eV": {"+3": 1.78, "+2": 1.49, "+1": 2.08, "0": 3.21, "-1": 5.68}, "formation_energy_with_fermi_level_in_mid_gap_eV": 3.21, "growth_for_these_energies": {"chemical_potentials_from_elements_at_0_K_eV": {"N": -0.2}, "in_equilibrium_with": ["the phases into which the crystal would decompose, in its place", "elemental In", "solid InN from the Materials Project"]}, "unpaired_electrons": {"+2": 1, "+1": 0, "0": 1, "-1": 0}, "capture_of_a_carrier": {"charge_before": 1, "captures": "electron", "zero_phonon_line_eV": 2.08, "relaxation_energy_eV": 1.2, "mean_phonon_energy_meV": null, "huang_rhys_factor": null, "classical_barrier_to_nonradiative_capture_eV": null, "emission_peak_if_radiative_eV": 0.88, "emission_width_at_300_K_eV": 0.83}}, "ground_state": {"method": "r²SCAN", "program": "our DFT code", "energy_above_hull_meV_per_atom": 8, "magnetic_order": "none"}, "notes_on_the_results": {"notes": ["Aligned by the mean electrostatic potential, HSE06's valence-band top lies 0.65 eV below r²SCAN's, and its conduction-band bottom 0.19 eV above r²SCAN's, whose gap is 2.38 eV with the supercell's settings. Unless it is said below, a deep level stays put while those edges move, so its depth changes by that edge's shift.", "The formation energies and levels are from single points in our DFT code with r²SCAN, at the same k-point, on the structures that VASP relaxed: the perfect cell's and the defect's at charges of +3, +2, +1, 0, −1, −2 and −3. The elements' energies are our DFT code's too, as the chemical potentials are. The structures, the spins, the orbitals that decide which states count and the relaxation that follows a capture are VASP's. So are r²SCAN's own gap and band edges above.", "At a charge of −1, it has 1 N at 1.48 Å, and one N atom has moved 0.8 Å away from it. At a charge of 0, with one unpaired electron and 84% of the atoms' spin on two N, it has 1 N at 1.36 Å. At a charge of +1, it has 1 N at 1.25 Å. At a charge of +2, with one unpaired electron and 52% of the atoms' spin on one N, it has 1 N at 1.20 Å.", "At a charge of +3 it or the atoms near it can rearrange, but the best such structure that was found misses being stable by 0.29 eV where it comes nearest: it has 1 N at 1.14 Å.", "At a charge of +1 the defect can capture an electron from the conduction-band bottom, which frees 2.08 eV. The atoms then rearrange, by 19.7 amu^½ Å in mass-weighted distance, and give 1.20 eV to phonons, so the emission peaks at 0.88 eV. Of that relaxation, 0.22 eV is the correction for the cell's size, mostly for the ions' polarisation beyond it. The motion and its forces are only those within the cell. An atom moves by 1.5 Å or more, so that distance is too long if a like site lies nearer. By the forces that set off that motion, the phonons' mean energy is 100 meV, and so the Huang–Rhys factor is 12. That makes the band 0.81 eV wide at half its height in the cold, and 0.83 eV at 300 K. The two states' parabolas cross 0.16 eV up, which is the classical barrier to capture without light. Any error in HSE06's gap passes into these energies. One pair of parabolas doesn't describe so long a move, so the phonons' energy, the Huang–Rhys factor and the barrier can't be trusted. In our tests in GaN, this method's emission peaks were 0.15 to 0.9 eV too low.", "With the Fermi level at the valence-band top, the formation energy is 11.03 eV at a charge of −2 and 14.96 eV at −3. By these runs those charges are never stable, and in a larger cell the defect may not keep them.", "The size correction reaches 2.2 eV, so the energy at a charge of +3 is less sure. The level (+2/+1) lies inside r²SCAN's own valence band, and would leave the gap if it moved with that edge to HSE06's. Each charge's spin was chosen at a k-point that splits degenerate levels, and in PBEsol unless another came close there, so a higher one may be the true one. Only its likeliest places were calculated, so a lower one may have been missed. Only the nearest neighbours are listed, so longer bonds may be left out. HSE06 often makes so wide a gap too narrow, by a few tenths of an eV or, in the widest, by over 2 eV, so levels may lie further from one edge or both than is given, and one just inside the true gap may be missed. The edges' error also passes into the formation energies of charged states, and of those with a shallow or localised carrier."]}, "run_times": {"this_property": ["Our DFT code, r²SCAN single point, 9 runs: from 7 s (16 atoms, 48 k-points) to 48 s (65 atoms, 1 k-point, spin-polarised, charged cell) on 4 vCPUs (Intel Xeon), summing to 5.2 min.", "Our DFT code, HSE06 single point with band energies (16 atoms, 54 k-points, bands at 2 k-points): 54 s on 16 vCPUs (AMD EPYC).", "Our DFT code, r²SCAN single point with band energies (16 atoms, 108 k-points, bands at 4 k-points): 18 s on 4 vCPUs (AMD EPYC).", "Our DFT code, r²SCAN DFPT Γ-point phonons, permittivity and Born charges with their ground state (16 atoms, 96 k-points, further k-points of its own for the field's response): 52 s on 16 vCPUs (AMD EPYC).", "pydefect, finite-size charge corrections, 30 runs: 2 to 3 s each on 4 vCPUs, summing to 67 s.", "Its runs, timed or not, include those on the perfect crystal, and any on an element, but not those behind its hull of competing phases."]}}